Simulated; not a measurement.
{"formula": "La8YMg2", "space_group": "C2/m", "property": "electric field gradients and quadrupole couplings", "method": {"name": "r²SCAN", "program": "dft", "known_error": "These runs use the DFT code's usual PAW data, as the ground state did."}, "notes": ["The gradients are for atoms at rest. Vzz is the tensor's principal value of largest size. A coupling is the size of eQVzz/h, for the isotope's tabulated quadrupole moment Q (Stone, IAEA, INDC(NDS)-0833, 2021). A site's number counts its element's sites in the structure's order.", "The gradients are those of the magnetic state, whose order, uneven filling of the orbitals or slight distortion can give a site a gradient or an asymmetry that the structure's symmetry forbids. Where it makes a site's atoms differ, the largest is given. An NQR line leaves out the hyperfine field of that order, which would split it.", "The remaining notes are on the crystal's structure and ground state.", "r²SCAN can give a metal moments that are too large, or that the real one lacks, and can choose the wrong order."], "caution": "Some of these results are doubtful; see the notes after them.", "structure": {"cell": {"a": 17.481, "b": 5.628, "c": 8.864, "beta": 115.52}, "sites": [["La", "4i", 0.1023, 0, 0.4678], ["La", "4i", 0.1904, 0, 0.9596], ["La", "4i", 0.3534, 0, 0.8], ["La", "4i", 0.445, 0, 0.2602], ["Y", "2a", 0, 0, 0], ["Mg", "4i", 0.2745, 0, 0.3746]], "relaxed_in": "r²SCAN", "starting_structure": "a calculated one from the Alexandria database"}, "values": {"sites": {"La1": {"Vzz_1e21_V_per_m2": -2.23, "asymmetry": 0.33, "Vzz_axis": "at 21° to its shortest bond (to Mg)", "isotope": "139La", "quadrupole_coupling_size_MHz": 11.1, "highest_NQR_line_MHz": 2.36}, "La2": {"Vzz_1e21_V_per_m2": -10.6, "asymmetry": 0.67, "Vzz_axis": "towards a neighbouring Mg", "isotope": "139La", "quadrupole_coupling_size_MHz": 53.0, "highest_NQR_line_MHz": 10.8}, "La3": {"Vzz_1e21_V_per_m2": 6.02, "asymmetry": 0.25, "Vzz_axis": "towards a neighbouring La", "isotope": "139La", "quadrupole_coupling_size_MHz": 30.0, "highest_NQR_line_MHz": 6.38}, "La4": {"Vzz_1e21_V_per_m2": -4.11, "asymmetry": 0.36, "Vzz_axis": "at 14° to its shortest bond (to Mg)", "isotope": "139La", "quadrupole_coupling_size_MHz": 20.5, "highest_NQR_line_MHz": 4.33}, "Y": {"Vzz_1e21_V_per_m2": 3.38, "asymmetry": 0.19}, "Mg": {"Vzz_1e21_V_per_m2": 0.18, "asymmetry": 0.04, "isotope": "25Mg", "quadrupole_coupling_size_MHz": 0.866, "highest_NQR_line_MHz": 0.26}}}, "ground_state": {"method": "r²SCAN", "program": "dft", "energy_above_hull_meV_per_atom": null, "magnetic_order": "antiferromagnetic"}, "notes_on_the_results": {"notes": ["At Y and Mg, a coarser mesh of k-points may change the gradient by up to a quarter, or by 0.04 × 10²¹ V/m² where it is small.", "The remaining notes are on the crystal's structure and ground state.", "We don't give the energy above the hull, which is in doubt."]}, "run_times": {"this_property": ["r²SCAN single point with electric field gradients (22 atoms, 240 k-points, spin-polarised): 16 min on 16 vCPUs (Intel Xeon).", "r²SCAN single point with electric field gradients on a coarser k-mesh as a check (22 atoms, 120 k-points, spin-polarised): 3.2 min on 16 vCPUs (Intel Xeon).", "Together these used 5.2 vCPU-hours."]}}